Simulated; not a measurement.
{"film": "amorphous In–Ga–Zn oxide (In:Ga:Zn = 2:1:3)", "defect": "one H in an oxygen vacancy", "method": "Plane-wave PAW DFT in VASP 6.6.1, with the potentials In_d, Ga_d_GW, Zn, O and H, at 450 eV, in a periodic amorphous cell of about 72 metal atoms, made self-consistent at the one k-point (¼, ¼, ¼). Each run begins with a rough one in PBEsol, which in a charged cell gives a BRMIX warning, as it starts from neutral atoms. Every run is a single point at a structure that r²SCAN relaxed in our DFT code, in a cell that a learned potential had quenched. A defect's structure is a minimum from a search about one site. It needn't be the lowest there, nor its charge the stable one. The cell has one defect for about 100 O, and a uniform background cancels any charge. Its O are matched to the perfect film's by the least movement, which also names any vacant site, and a distance from the defect is from the nearest of that site and its H. r²SCAN and LAK are meta-GGAs, and HSE06 is a screened hybrid. A quadrupole coupling, as NMR sees it, is C_Q = eQV_zz/h, where V_zz is the largest principal value in size of the electric field gradient at the nucleus, with the atoms at rest and no spin. η is that tensor's asymmetry, from 0 to 1, and near 1 the sign of C_Q means little. Q is 2.85783 for ²H, −25.58 for ¹⁷O, 772 for ¹¹⁵In, 107 for ⁷¹Ga and 122 for ⁶⁷Zn, in mb (Pyykkö, Mol. Phys. 116, 1328, 2018), the last good to 8%. The cores are frozen, so their polarisation is left out. The atoms described are any H, any hydroxyl's O, the nearest metal to any H on metal and, where electrons are trapped, the nearby metal or pair of metals whose spheres gain most s electrons in r²SCAN. Beside an H, those must also match the metals that hold the electrons in our DFT code. If that leaves no O or no metal, the most changed one is added, which is that within 4 Å whose 1s level the defect moves most, up or down. In, Ga and Zn count as bonded to O within 2.65, 2.35 and 2.5 Å, and to H within 2.45, 2.2 and 2.25, and H to O within 1.3.", "film's_making": "The film is modelled by 7 cubic, periodic and stoichiometric cells of 162 atoms, with no surface and no hydrogen of their own. A learned potential cooled each from a melt, at 10 K/ps from 1,900 to 700 K, at no pressure. 3 more of this film's cells were dropped for beginning to crystallise. r²SCAN relaxed the cells to zero pressure, though a cube keeps a shear stress of about 1 GPa, and aged them: it put a vacancy (neutral, and +2) or a proton at each O, or a hydride beside each metal atom, relaxed, undid that and relaxed again, and kept any form that was over 0.04 eV lower with no O–O or metal–metal bond. A wider search can still find lower ones. A sputtered or ALD film isn't made so, and its structure may differ.", "known_errors": "Against PySCF's r²SCAN with all electrons in 11 small molecules, the gradients at In, Ga and Zn were on average 10 to 12% too small with the usual potentials, and 2 to 4% with semicore ones, which free the next s and p shells. With either they were about 4% too small at O, and 3% too large at H. In four cells of amorphous InGaZnO₄, semicore potentials raised In's by 10%, Ga's by 9% and Zn's by 4%. No value here is corrected for that. In five defects' cells with the usual potentials, a cutoff of 600 eV or four k-points moved an element's in r²SCAN by under 1% on average. No larger cell was tried, and no second code has repeated a film.", "lab_check": "Against seven measured couplings of Zn, Ga and O in crystalline oxides and hydroxides, r²SCAN's median miss was 20%, which misses our bar of 15%, LAK's 20% and HSE06's 18%. r²SCAN's were 20 to 26% too small at three Ga, 43% at the one Zn, and up to 17% too large at three O. With semicore potentials, which we tried afterwards, its median miss was 18%. We found none at In or H, or in a film.", "series": "Quadrupole couplings: single H atoms in oxygen vacancies in amorphous In–Ga–Zn oxide (In:Ga:Zn = 2:1:3)", "cell": {"name": "cell 2, site 126, from a later search", "atoms_with_no_defect": "In24 Ga12 Zn36 O90", "side_Å": 12.63, "film's_density_g/cm³": 6.06}, "charge": "−1", "hydrogen_is": "H on metal", "metals_about_the_vacant_site_in_the_perfect_film": "In2Zn2", "atoms_within_4_Å_of_the_defect_or_described_below,_by_their_numbers_in_this_cell,_xyz_in_Å": "the vacant site: -0.68 -1.62 0.24; H 161: 0.00 0.00 0.00; Zn 65: -1.56 -2.49 1.36; In 19: -1.68 0.48 -0.39; In 8: 0.27 -2.98 -0.43; Zn 36: 0.59 -0.75 1.57; O 151: -2.56 -0.75 1.31; Ga 31: 1.00 1.68 -1.55; O 100: 2.25 -0.91 0.66; O 143: -0.35 0.66 2.40; O 114: -0.59 1.07 -2.20; O 81: -0.10 -2.24 2.74; O 133: 0.83 2.79 -0.11; O 87: 2.68 0.87 -1.10; O 101: -2.65 -0.63 -1.88; O 77: -0.81 -2.09 -3.04; O 105: 1.81 -2.60 -1.78; Zn 38: 3.05 0.85 1.17; O 140: -2.30 2.48 -0.07; Ga 26: 2.93 -1.08 -1.35; O 119: -2.40 -4.20 1.73; O 85: 1.92 -3.78 0.97; In 12: -2.60 -2.89 -2.40; Zn 52: -2.17 0.48 2.89; O 153: 0.09 -5.06 -0.82; O 147: -3.10 -4.24 -0.93; Zn 55: 1.06 -3.87 2.70; Zn 58: -0.79 3.72 0.59; Zn 57: -1.29 -5.48 0.64", "about_this_form": ["In r²SCAN this form's highest filled level lies over the conduction edge or within 0.3 eV of it, so in a larger cell the band may take its electrons.", "Its H is bonded as at charge +1, and metals nearby trap the two further electrons. Except in Ga-rich films with no In, such forms nearly always lie over their site's form at +1 in HSE06, even with the Fermi level at the conduction edge."], "nuclei": [{"nucleus": "²H of atom 161", "is": "an H on metal", "neighbours_(and_how_many_O_each_metal_has)": "In at 1.79 Å (4 O), Zn at 1.84 Å (3 O); nearest O at 2.52 and 2.52 Å", "C_Q_MHz": {"r²SCAN": 0.056, "LAK": 0.058, "HSE06": 0.057}, "η": {"r²SCAN": 0.45, "LAK": 0.45, "HSE06": 0.46}}, {"nucleus": "¹⁷O of atom 143", "is": "the most changed O within 4 Å", "neighbours_(and_how_many_O_each_metal_has)": "Zn at 1.89 Å (3 O), Zn at 1.89 Å (4 O), In at 2.00 Å (5 O)", "from_the_defect_Å": 2.52, "in_the_perfect_film": "Zn at 1.96 Å (4 O), Zn at 1.98 Å (4 O), In at 2.08 Å (5 O), In at 2.51 Å (6 O)", "moved_from_there_Å": 0.39, "in_the_perfect_film_in_r²SCAN": {"C_Q_MHz": 3.1, "η": 0.99}, "C_Q_MHz": {"r²SCAN": 4.65, "LAK": 4.27, "HSE06": 4.85}, "η": {"r²SCAN": 0.23, "LAK": 0.21, "HSE06": 0.23}}, {"nucleus": "¹¹⁵In of atom 19", "is": "the nearest metal to an H on metal", "neighbours": "O at 2.10, 2.12, 2.20 and 2.28 Å; H at 1.79 Å; nearest metal Ga at 3.15 Å", "from_the_defect_Å": 1.79, "in_the_perfect_film": "O at 2.12, 2.18, 2.18, 2.19, 2.21 and 2.51 Å; nearest metal Zn at 3.12 Å", "moved_from_there_Å": 0.33, "in_the_perfect_film_in_r²SCAN": {"C_Q_MHz": 211, "η": 0.34}, "C_Q_MHz": {"r²SCAN": -150, "LAK": -150, "HSE06": -156}, "η": {"r²SCAN": 0.37, "LAK": 0.39, "HSE06": 0.39}}, {"nucleus": "¹¹⁵In of atom 8", "is": "a metal with a share of the trapped electrons", "neighbours": "O at 2.08, 2.12 and 2.31 Å; nearest metal Zn at 2.61 Å", "from_the_defect_Å": 1.79, "in_the_perfect_film": "O at 2.01, 2.03, 2.08, 2.29 and 2.32 Å; nearest metal Zn at 3.03 Å", "moved_from_there_Å": 0.46, "s_electrons_gained_in_r²SCAN": 0.21, "in_the_perfect_film_in_r²SCAN": {"C_Q_MHz": 258, "η": 0.75}, "C_Q_MHz": {"r²SCAN": -435, "LAK": -452, "HSE06": -459}, "η": {"r²SCAN": 0.61, "LAK": 0.58, "HSE06": 0.6}}], "other_atoms_within_4_Å": {"columns": "the atom (and its neighbours), its distance from the defect in Å, C_Q in MHz in the perfect film in r²SCAN, the same here in r²SCAN, LAK and HSE06, and η here in r²SCAN", "rows": ["Zn 65 (3 O, was 4 O) 1.67 -21.9 -13.5 -13.3 -13.9 0.62", "Zn 36 (3 O and 1 H, was 4 O) 1.84 -21.7 34.3 34.8 34.8 0.76", "O 151 (In2Zn2) 2.33 -1.48 2.38 2.29 2.45 0.33", "Ga 31 (4 O) 2.49 18.3 20.0 20.2 20.9 0.77", "O 100 (InGaZn2) 2.52 -3.01 -2.81 -2.72 -2.84 0.62", "O 114 (In2GaZn, was In2Ga) 2.52 4.87 -4.16 -4.00 -4.34 0.62", "O 81 (InZn3) 2.65 -1.87 -2.84 -2.65 -3.04 0.50", "O 133 (Ga2Zn) 2.91 4.40 4.64 4.29 4.84 0.37", "O 87 (Ga2Zn2) 3.03 3.50 4.38 4.27 4.45 0.19", "O 101 (In4) 3.06 -1.65 1.57 1.31 1.79 0.69", "O 77 (In2Zn, was In3Zn) 3.31 4.55 5.53 5.17 5.82 0.80", "O 105 (In2GaZn) 3.35 2.61 3.21 3.10 3.32 0.66", "Zn 38 (5 O) 3.38 16.5 -15.8 -16.4 -16.3 0.66", "O 140 (InZn3) 3.38 3.03 -2.73 -2.54 -2.93 0.98", "Ga 26 (5 O) 3.40 -16.7 16.4 16.4 16.9 0.72", "O 119 (InZn3) 3.44 -2.63 -2.60 -2.49 -2.73 0.48", "O 85 (In2Zn2) 3.46 -1.30 -0.84 -0.75 -0.94 0.66", "In 12 (5 O) 3.50 279 -297 -295 -316 0.71", "Zn 52 (4 O) 3.64 13.1 15.0 15.2 15.4 0.44", "O 153 (In2Zn2) 3.68 -2.79 -2.05 -1.82 -2.26 0.70", "O 147 (In2Zn) 3.75 -4.41 -4.91 -4.71 -5.14 0.77", "Zn 55 (4 O, was 5 O) 3.76 16.1 14.8 15.1 15.0 0.65", "Zn 58 (4 O) 3.84 13.0 15.8 16.2 16.2 0.73", "Zn 57 (4 O) 3.94 -18.7 -19.7 -20.1 -20.5 0.47"]}, "run_times": ["r²SCAN ground state, with core levels and field gradients, in VASP, 2 runs (162 atoms): 772 to 1,687 s each on 16 vCPUs (AMD EPYC, Intel Xeon).", "LAK ground state, with core levels and field gradients, in VASP (162 atoms): 790 s on 16 vCPUs (AMD EPYC).", "HSE06 ground state, with core levels and field gradients, in VASP (162 atoms): 2,101 s on 16 vCPUs (AMD EPYC)."]}